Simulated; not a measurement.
{"formula": "Fe", "space_group": "Im-3m", "property": "the elastic constants, and the bulk, shear and Young's moduli", "method": {"name": "small strains, starting from the crystal as relaxed in rev-vdW-DF2", "program": "VASP 6.6.1", "run_in": "rev-vdW-DF2", "as_run": ["VASP strained the relaxed crystal, in rev-vdW-DF2."], "in_general": "The cell is strained slightly along each independent direction, its atoms are relaxed, and the elastic constants are read from the stresses, in the ground state's own method and magnetic order. The moduli are Hill's means for a dense polycrystal at 0 K. They say how a perfect crystal gives at first, and nothing of when it yields or breaks. Our DFT code, VASP or ABINIT gives the forces and stresses, and our own scripts fit the constants to them. Outside our DFT code they also relax the atoms, and they correct VASP's stress for its cutoff."}, "notes": ["VASP strained the relaxed crystal, in rev-vdW-DF2."], "structure": {"cell": {"a": 2.81}, "sites": [["Fe", "2a", 0, 0, 0]], "relaxed_in": "rev-vdW-DF2", "starting_structure": "a measured one from the Crystallography Open Database"}, "values": {"bulk_modulus_in_GPa": 210, "shear_modulus_in_GPa": 92, "Young's_modulus_in_GPa": 242}, "notes_on_the_results": {"notes": ["Elastic constants in GPa (atoms relaxed under strains of about 2%): C₁₁ = 301, C₁₂ = 164, C₄₄ = 113.", "A polycrystal, by Hill's mean: bulk modulus 210 GPa, shear modulus 92.4 GPa, Young's modulus 242 GPa, Poisson's ratio 0.31."]}, "run_times": {"this_calculation": ["The learned potential PET-OMat, finite-difference Hessian to precondition DFT's relaxation, 3 runs (1 atom): 1 s each on 4 vCPUs (AMD EPYC), summing to 3 s.", "VASP, rev-vdW-DF2 relaxation in a fixed cell for the elastic constants, 3 runs (1 atom, 33×33×33 k-mesh, spin-polarised, 1 step): 67 s to 4.3 min each on 16 vCPUs, summing to 8.5 min.", "Together these used 2.3 vCPU-hours."]}}